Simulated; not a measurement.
{"material": "Cmcm ZrSi₂(001) on P6/mmm HfB₂(10-11)", "family": "joints between two conductors", "design": {"substrate": "HfB2", "film": "ZrSi2", "fit": 1}, "method": "One abrupt interface between two stoichiometric slabs in vacuum, at 0 K, with the film strained to the substrate. Indices are on the axes of each space group's standard setting. Each crystal was relaxed beforehand in r²SCAN+rVV10 in VASP. The learned potential PET-MAD ranked its faces and endings, and with D3 chose the arrangement, and but for magnetic metals and some other magnets set the film's thinning and inner displacements and each slab's far face, which DFT holds as they are. r²SCAN+rVV10 in our DFT code (PAW, 480 eV, dipole correction) relaxed up to 6 Å on each side of the interface, and the same atoms of each slab alone, for up to three pairs of endings. The values are those of the pair with the highest work of separation less the cost of its two cuts, which is the potential's less what the bare slabs gain in DFT.", "check_against_measurements": {"summary": "The works were compared with published values for 30 pairs. The 6 pairs of solid elements, whose values rest on estimated surface energies, were 0.27 J/m² off (root mean square), but the 24 of a metal on a carbide, nitride or boride, mostly measured as liquid drops and then raised by 28% (the median by which the solid metals' calculated surface energies exceed their liquids' measured surface tensions), were 1.3 J/m² too high on average, and their differences hardly beat predicting none (1.15 against 1.26 J/m²). The work functions of 41 faces, nearly all of elements, were 0.31 eV off, and 0.11 eV too low on average. Works between other compounds, and the distance, are unchecked. About a fifth of the library was added after this comparison: most of its magnets, ordered alloys and semimetals, every crystal of over 24 atoms, and those with Pr, Nd or a noble gas.", "properties": {"work of separation": {"bar": "missed, with an error in a change of 1.18 J/m², against a bar of 0.45 and 1.44 for predicting no change", "least_change_taken_as_resolved": "1.45 J/m²"}, "contact potential": {"bar": "missed, with an error in a change of 0.41 eV, against a bar of 0.30 and 0.82 for predicting no change", "least_change_taken_as_resolved": "0.45 eV"}}}, "warnings": ["Nothing tests how far the two crystals would react in time, or whether this interface could be grown. Other faces, endings or oxygen contents can give very different values."], "substrate": {"formula": "HfB2", "space_group": "P6/mmm", "lattice_lengths_A": [3.133, 3.133, 3.475], "face": "(10-11)", "cells_in_the_ending": 1, "outer_planes_before_relaxing": "B, Hf at 0.4 Å, B at 0.7 Å, B at 2.1 Å", "on_the_relaxed_bare_face": "each element's outermost atom lies at a depth of 0.0 Å for B and 0.3 Å for Hf", "bare_work_function_eV": 4.37}, "film": {"formula": "ZrSi2", "space_group": "Cmcm", "lattice_lengths_A": [3.682, 14.811, 3.664], "face": "(001)", "cells_in_the_ending": 1, "outer_planes_before_relaxing": "ZrSi₂, ZrSi₂ at 1.8 Å", "on_the_relaxed_bare_face": "each element's outermost atom lies at a depth of 0.0 Å for Si and 0.2 Å for Zr", "note": "The lattice lengths are the unstrained crystal's, and the bare levels the strained film's.", "bare_work_function_eV": 4.45}, "fit": "4 cells of ZrSi₂(001) on 8 of HfB₂(10-11), with [3-10] along [2-1-1-3], in 110.5 Å² and 228 atoms; the film is strained by +1.3% and +0.0% in the plane and −0.2% along its normal", "values": {"work_of_separation_J_per_m2": 2.88, "shortest_distance_across_A": 2.05, "contact_potential_eV": 0.08}, "standard_errors": {}, "definitions": {"work_of_separation_J_per_m2": "The energy to part the interface into two relaxed slabs, with the film still strained.", "shortest_distance_across_A": "The shortest distance between an atom of the substrate and one of the film.", "contact_potential_eV": "The film's work function less the substrate's, on the bare faces that join."}, "search": ["the learned potential PET-MAD, with D3's dispersion, relaxed 32 placings, and has a work of separation of 3.52 J/m² for this one", "HfB₂ ends, before relaxing and in one cell of its face, in B, Hf at 0.4 Å, B at 0.7 Å, B at 2.1 Å", "ZrSi₂ ends, before relaxing and in one cell of its face, in ZrSi₂, ZrSi₂ at 1.8 Å"], "other_endings": [], "bonding": "shortest distance across 2.05 Å (Si–B, the film's atom first); contacts within 1.17 times their covalent radii and 0.7 Å of both atoms' shortest: Si–B 5.4 per nm² at 2.05–2.28 Å, Zr–B 5.4 per nm² at 2.33–2.85 Å, Si–Hf 9.0 per nm² at 2.63–3.04 Å, Zr–Hf 4.5 per nm² at 2.93–3.19 Å", "structure": {"cell_A": [[-3.133, -8.818, 0.0], [10.965, -4.409, 0.0], [0.0, 0.0, 38.4]], "symbols": "B Hf B B Hf B B Hf B B Hf B B Hf B B Hf B B Hf B B Hf B B Hf B B Hf B B Hf B B Hf B B Hf B B Hf B B Hf B B Hf B B Hf B B Hf B B Hf B B Hf B B Hf B B Hf B B Hf B B Hf B B Hf B B Hf B B Hf B B Hf B B Hf B B Hf B B Hf B B Hf B B Hf B B Hf B B Hf B B Hf B B Hf B B Hf B B Hf B B Hf B B Hf B B Hf B B Hf B B Hf B B Hf B B Hf B B Hf B B Hf B Zr Si Si Zr Si Si Zr Si Si Zr Si Si Zr Si Si Zr Si Si Zr Si Si Zr Si Si Zr Si Si Zr Si Si Zr Si Si Zr Si Si Zr Si Si Zr Si Si Zr Si Si Zr Si Si Zr Si Si Zr Si Si Zr Si Si Zr Si Si Zr Si Si Zr Si Si Zr Si Si Zr Si Si Zr Si Si Zr Si Si Zr Si Si Zr Si Si", "substrate_atoms": 144, "positions_from_the_learned_potential_A": [[0.0, -6.54, 7.09], [1.57, -8.39, 7.35], [1.57, -5.92, 7.57], [1.57, -4.77, 9.1], [-0.0, -6.69, 9.49], [1.57, -8.6, 9.79], [1.57, -7.49, 11.24], [1.57, -5.0, 11.59], [0.0, -6.93, 11.94], [-0.0, -5.82, 13.36], [1.57, -7.75, 13.71], [1.57, -5.28, 14.07], [-0.0, -8.57, 15.48], [0.01, -6.09, 15.84], [1.56, -8.02, 16.19], [1.56, -6.97, 17.7], [-0.07, -8.82, 17.94], [0.01, -6.36, 18.28], [9.4, -6.54, 7.09], [0.0, -3.98, 7.35], [0.0, -1.51, 7.57], [0.0, -0.36, 9.1], [9.4, -6.69, 9.49], [-0.0, -4.2, 9.79], [0.0, -3.08, 11.24], [-0.0, -0.59, 11.59], [9.4, -6.93, 11.94], [9.4, -5.82, 13.36], [0.01, -3.35, 13.7], [0.0, -0.86, 14.06], [9.4, -8.56, 15.49], [9.4, -6.07, 15.79], [0.01, -3.61, 16.17], [0.0, -2.47, 17.52], [-1.52, -4.36, 18.0], [9.44, -6.29, 18.09], [3.13, -6.54, 7.09], [4.7, -8.39, 7.35], [4.7, -5.92, 7.57], [4.7, -4.77, 9.1], [3.13, -6.69, 9.49], [4.7, -8.6, 9.79], [4.7, -7.49, 11.24], [4.7, -5.0, 11.59], [3.13, -6.93, 11.94], [3.13, -5.82, 13.36], [4.7, -7.74, 13.71], [4.7, -5.27, 14.09], [3.13, -8.56, 15.47], [3.13, -6.09, 15.89], [4.72, -7.99, 16.19], [4.74, -6.89, 17.69], [3.19, -8.82, 17.87], [3.14, -6.44, 18.4], [1.57, -2.13, 7.09], [3.13, -3.98, 7.35], [3.13, -1.51, 7.57], [0.0, -9.18, 9.1], [1.57, -2.28, 9.49], [3.13, -4.2, 9.79], [3.13, -3.08, 11.24], [-0.0, -9.41, 11.59], [1.57, -2.53, 11.94], [1.57, -1.41, 13.36], [3.14, -3.35, 13.72], [-0.0, -9.68, 14.06], [1.57, -4.18, 15.49], [1.56, -1.68, 15.83], [3.13, -3.62, 16.22], [3.09, -2.49, 17.64], [1.53, -4.43, 17.97], [1.51, -1.96, 18.34], [7.83, -10.95, 7.09], [-1.57, -8.39, 7.35], [-1.56, -5.92, 7.57], [-1.57, -4.77, 9.1], [7.83, -11.1, 9.49], [-1.57, -8.6, 9.79], [-1.57, -7.49, 11.24], [-1.57, -5.0, 11.59], [7.83, -11.34, 11.94], [7.83, -10.23, 13.36], [-1.57, -7.75, 13.7], [-1.56, -5.27, 14.07], [7.83, -12.96, 15.46], [7.83, -10.47, 15.82], [-1.58, -8.01, 16.16], [-1.59, -6.84, 17.54], [7.84, -13.18, 17.91], [7.83, -10.63, 18.26], [6.27, -6.54, 7.09], [7.83, -8.39, 7.35], [7.83, -5.92, 7.57], [7.83, -4.77, 9.1], [6.27, -6.69, 9.49], [7.83, -8.6, 9.79], [7.83, -7.49, 11.24], [7.83, -5.0, 11.59], [6.27, -6.93, 11.94], [6.27, -5.82, 13.36], [7.83, -7.75, 13.71], [7.82, -5.26, 14.07], [6.27, -8.55, 15.49], [6.27, -6.06, 15.87], [7.85, -7.99, 16.19], [7.88, -6.83, 17.61], [6.3, -8.77, 17.93], [6.34, -6.27, 18.35], [4.7, -2.13, 7.09], [6.27, -3.98, 7.35], [3.13, -10.33, 7.57], [3.13, -9.18, 9.1], [4.7, -2.28, 9.49], [6.26, -4.2, 9.79], [6.27, -3.08, 11.24], [3.13, -9.41, 11.59], [4.7, -2.53, 11.94], [1.57, -10.23, 13.36], [6.26, -3.34, 13.72], [3.13, -9.68, 14.06], [4.7, -4.16, 15.53], [1.55, -10.5, 15.85], [6.25, -3.59, 16.23], [3.12, -11.29, 17.67], [4.65, -4.36, 18.12], [4.69, -1.89, 18.29], [4.7, -10.95, 7.09], [9.4, -3.98, 7.35], [6.27, -10.33, 7.57], [6.27, -9.18, 9.1], [4.7, -11.1, 9.49], [9.4, -4.2, 9.79], [6.27, -11.9, 11.24], [6.27, -9.41, 11.59], [4.7, -11.34, 11.94], [4.7, -10.23, 13.36], [6.26, -12.15, 13.71], [6.26, -9.67, 14.06], [7.83, -4.14, 15.51], [4.7, -10.48, 15.83], [6.27, -12.38, 16.2], [6.27, -11.24, 17.71], [7.9, -4.33, 17.97], [4.67, -10.7, 18.29], [5.19, -7.31, 31.05], [6.74, -12.49, 31.31], [4.04, -9.85, 30.99], [7.82, -3.21, 29.4], [3.18, -7.06, 29.31], [5.82, -9.39, 29.35], [5.2, -7.33, 27.48], [6.67, -12.19, 27.5], [4.06, -9.95, 27.46], [7.81, -3.19, 25.67], [3.2, -7.1, 25.67], [5.82, -9.39, 25.67], [5.18, -7.34, 23.85], [6.63, -12.25, 23.86], [4.07, -9.94, 23.82], [7.82, -3.23, 21.95], [3.16, -6.98, 22.06], [5.8, -9.42, 21.99], [5.04, -7.23, 20.24], [6.69, -12.48, 20.14], [4.19, -9.85, 20.18], [1.66, -8.41, 31.05], [6.35, -4.78, 31.31], [3.64, -2.13, 30.99], [4.29, -4.31, 29.4], [-0.34, -8.16, 29.31], [2.3, -10.49, 29.35], [1.68, -8.44, 27.48], [6.27, -4.48, 27.5], [3.67, -2.23, 27.46], [4.29, -4.29, 25.67], [-0.32, -8.2, 25.67], [2.29, -10.49, 25.67], [1.68, -8.4, 23.86], [6.3, -4.5, 23.83], [3.7, -2.21, 23.82], [4.37, -4.24, 21.97], [-0.3, -7.96, 22.0], [2.33, -10.42, 21.95], [1.67, -8.16, 20.26], [6.37, -4.81, 20.08], [3.8, -2.04, 20.16], [8.71, -6.2, 31.05], [-0.7, -6.98, 31.31], [7.56, -8.75, 30.99], [8.21, -10.93, 29.4], [6.71, -5.95, 29.31], [9.35, -8.29, 29.35], [8.73, -6.23, 27.48], [-0.78, -6.68, 27.5], [7.59, -8.85, 27.46], [8.2, -10.91, 25.67], [6.73, -6.0, 25.67], [9.34, -8.29, 25.67], [8.7, -6.26, 23.88], [-0.75, -6.65, 23.86], [7.59, -8.86, 23.85], [8.16, -10.99, 22.08], [6.7, -6.08, 22.05], [9.32, -8.38, 22.08], [8.65, -6.43, 20.26], [-1.36, -6.99, 19.68], [7.66, -9.12, 20.22], [1.27, -0.69, 31.05], [2.82, -5.88, 31.31], [0.12, -3.23, 30.99], [0.77, -5.42, 29.4], [10.23, -4.85, 29.31], [1.91, -2.78, 29.35], [1.29, -0.72, 27.48], [2.75, -5.58, 27.5], [0.15, -3.34, 27.46], [0.76, -5.39, 25.67], [10.25, -4.9, 25.67], [1.9, -2.78, 25.67], [1.31, -0.69, 23.85], [2.75, -5.52, 23.84], [0.17, -3.32, 23.84], [0.77, -5.32, 21.98], [10.18, -4.97, 22.09], [1.96, -2.8, 22.09], [1.33, -0.7, 20.53], [2.82, -5.43, 20.15], [0.23, -3.06, 19.87]], "relaxed_positions_A": [[0.0, -6.54, 7.09], [1.57, -8.39, 7.35], [1.57, -5.92, 7.57], [1.57, -4.77, 9.1], [-0.0, -6.69, 9.49], [1.57, -8.6, 9.79], [1.57, -7.49, 11.24], [1.57, -5.0, 11.59], [0.0, -6.93, 11.94], [0.0, -5.82, 13.36], [1.57, -7.75, 13.72], [1.57, -5.27, 14.08], [-0.0, -8.56, 15.5], [0.0, -6.09, 15.86], [1.56, -8.01, 16.22], [1.55, -6.97, 17.74], [-0.07, -8.83, 17.96], [-0.02, -6.35, 18.31], [9.4, -6.54, 7.09], [0.0, -3.98, 7.35], [0.0, -1.51, 7.57], [0.0, -0.36, 9.1], [9.4, -6.69, 9.49], [-0.0, -4.2, 9.79], [0.0, -3.08, 11.24], [0.0, -0.59, 11.59], [9.4, -6.93, 11.94], [9.4, -5.82, 13.36], [0.01, -3.34, 13.72], [0.0, -0.85, 14.06], [9.4, -8.56, 15.51], [9.39, -6.06, 15.81], [0.01, -3.6, 16.19], [-0.0, -2.46, 17.55], [-1.53, -4.36, 18.04], [9.44, -6.28, 18.12], [3.13, -6.54, 7.09], [4.7, -8.39, 7.35], [4.7, -5.92, 7.57], [4.7, -4.77, 9.1], [3.13, -6.69, 9.49], [4.7, -8.6, 9.79], [4.7, -7.49, 11.24], [4.7, -5.0, 11.59], [3.13, -6.93, 11.94], [3.13, -5.82, 13.36], [4.7, -7.74, 13.73], [4.7, -5.26, 14.1], [3.13, -8.56, 15.5], [3.13, -6.09, 15.92], [4.72, -7.98, 16.22], [4.74, -6.88, 17.73], [3.2, -8.82, 17.9], [3.14, -6.44, 18.44], [1.57, -2.13, 7.09], [3.13, -3.98, 7.35], [3.13, -1.51, 7.57], [0.0, -9.18, 9.1], [1.57, -2.28, 9.49], [3.13, -4.2, 9.79], [3.13, -3.08, 11.24], [0.0, -9.41, 11.59], [1.57, -2.53, 11.94], [1.57, -1.41, 13.36], [3.14, -3.34, 13.73], [0.0, -9.68, 14.07], [1.57, -4.17, 15.52], [1.56, -1.68, 15.85], [3.12, -3.6, 16.25], [3.09, -2.47, 17.65], [1.53, -4.42, 18.02], [1.51, -1.94, 18.36], [7.83, -10.95, 7.09], [-1.57, -8.39, 7.35], [-1.56, -5.92, 7.57], [-1.57, -4.77, 9.1], [7.83, -11.1, 9.49], [-1.57, -8.6, 9.79], [-1.57, -7.49, 11.24], [-1.57, -5.0, 11.59], [7.83, -11.34, 11.94], [7.83, -10.23, 13.36], [-1.56, -7.75, 13.71], [-1.56, -5.26, 14.07], [7.82, -12.96, 15.48], [7.82, -10.46, 15.83], [-1.58, -8.01, 16.19], [-1.6, -6.84, 17.56], [7.82, -13.2, 17.93], [7.83, -10.65, 18.23], [6.27, -6.54, 7.09], [7.83, -8.39, 7.35], [7.83, -5.92, 7.57], [7.83, -4.77, 9.1], [6.27, -6.69, 9.49], [7.83, -8.6, 9.79], [7.83, -7.49, 11.24], [7.83, -5.0, 11.59], [6.27, -6.93, 11.94], [6.27, -5.82, 13.36], [7.83, -7.74, 13.72], [7.82, -5.26, 14.07], [6.27, -8.54, 15.51], [6.27, -6.05, 15.9], [7.85, -7.98, 16.22], [7.87, -6.82, 17.65], [6.31, -8.78, 17.96], [6.33, -6.27, 18.39], [4.7, -2.13, 7.09], [6.27, -3.98, 7.35], [3.13, -10.33, 7.57], [3.13, -9.18, 9.1], [4.7, -2.28, 9.49], [6.26, -4.2, 9.79], [6.27, -3.08, 11.24], [3.13, -9.41, 11.59], [4.7, -2.53, 11.94], [1.57, -10.23, 13.36], [6.26, -3.34, 13.73], [3.13, -9.67, 14.07], [4.69, -4.16, 15.55], [1.56, -10.49, 15.88], [6.25, -3.58, 16.26], [3.13, -11.28, 17.68], [4.65, -4.34, 18.16], [4.69, -1.88, 18.32], [4.7, -10.95, 7.09], [9.4, -3.98, 7.35], [6.27, -10.33, 7.57], [6.27, -9.18, 9.1], [4.7, -11.1, 9.49], [9.4, -4.2, 9.79], [6.27, -11.9, 11.24], [6.27, -9.41, 11.59], [4.7, -11.34, 11.94], [4.7, -10.23, 13.36], [6.26, -12.15, 13.72], [6.27, -9.66, 14.06], [7.82, -4.14, 15.53], [4.69, -10.47, 15.85], [6.26, -12.38, 16.21], [6.27, -11.24, 17.7], [7.89, -4.31, 18.02], [4.68, -10.7, 18.31], [5.22, -7.31, 31.13], [6.77, -12.49, 31.39], [4.07, -9.85, 31.06], [7.85, -3.21, 29.48], [3.21, -7.06, 29.38], [5.85, -9.39, 29.43], [5.23, -7.34, 27.56], [6.7, -12.2, 27.58], [4.09, -9.95, 27.54], [7.84, -3.19, 25.75], [3.23, -7.1, 25.75], [5.85, -9.39, 25.75], [5.2, -7.33, 23.93], [6.67, -12.27, 23.92], [4.09, -9.95, 23.88], [7.84, -3.24, 22.0], [3.19, -6.98, 22.11], [5.81, -9.42, 22.07], [5.07, -7.26, 20.3], [6.75, -12.47, 20.22], [4.22, -9.87, 20.21], [1.69, -8.41, 31.13], [6.38, -4.78, 31.39], [3.67, -2.13, 31.06], [4.32, -4.32, 29.48], [-0.31, -8.16, 29.38], [2.33, -10.49, 29.43], [1.71, -8.44, 27.56], [6.3, -4.48, 27.58], [3.7, -2.24, 27.54], [4.32, -4.29, 25.75], [-0.29, -8.21, 25.75], [2.32, -10.49, 25.75], [1.71, -8.39, 23.93], [6.32, -4.52, 23.9], [3.72, -2.2, 23.88], [4.38, -4.26, 22.04], [-0.27, -7.97, 22.09], [2.35, -10.43, 21.98], [1.68, -8.18, 20.32], [6.36, -4.81, 20.13], [3.81, -2.07, 20.19], [8.74, -6.21, 31.13], [-0.67, -6.98, 31.39], [7.59, -8.75, 31.06], [8.24, -10.93, 29.48], [6.74, -5.96, 29.38], [9.38, -8.29, 29.43], [8.76, -6.23, 27.56], [-0.75, -6.68, 27.58], [7.62, -8.85, 27.54], [8.23, -10.91, 25.75], [6.76, -6.0, 25.75], [9.37, -8.29, 25.75], [8.72, -6.25, 23.94], [-0.72, -6.68, 23.94], [7.62, -8.86, 23.9], [8.21, -10.98, 22.12], [6.71, -6.06, 22.11], [9.36, -8.36, 22.11], [8.65, -6.42, 20.3], [-1.39, -6.97, 19.7], [7.66, -9.05, 20.3], [1.3, -0.7, 31.13], [2.85, -5.88, 31.39], [0.15, -3.24, 31.06], [0.8, -5.42, 29.48], [10.26, -4.85, 29.38], [1.94, -2.78, 29.43], [1.32, -0.72, 27.56], [2.78, -5.58, 27.58], [0.18, -3.34, 27.54], [0.79, -5.4, 25.75], [10.28, -4.9, 25.75], [1.93, -2.78, 25.75], [1.33, -0.69, 23.92], [2.78, -5.54, 23.92], [0.19, -3.32, 23.91], [0.82, -5.33, 22.07], [10.21, -4.98, 22.14], [1.96, -2.79, 22.12], [1.34, -0.67, 20.57], [2.81, -5.44, 20.21], [0.24, -3.05, 19.96]], "largest_force_eV_per_A": 0.034}, "run_times": ["structure search with the learned potential PET-MAD and D3 (228 atoms): 414 s on 16 vCPUs (AMD EPYC).", "r²SCAN+rVV10 relaxation of a slab in our DFT code, 3 runs (84 to 228 atoms): 56 to 691 s each on 16 vCPUs (AMD EPYC, Intel Xeon).", "r²SCAN+rVV10 single point of a slab in our DFT code (228 atoms): 364 s on 60 vCPUs (Intel Xeon).", "r²SCAN+rVV10 single point of a slab in our DFT code, 2 runs (84 to 144 atoms): 92 to 170 s each on 16 vCPUs (Intel Xeon)."]}